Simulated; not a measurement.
{"formula": "C14H10AgN5O3S2", "space_group": "P2/c", "property": "surface energy and band edges", "of": {"face": "(0 1 2)", "termination": "half a plane of H2N2O2, with H at 0.28 Å beneath it as cut"}, "method": {"name": "r²SCAN+rVV10 on a slab", "program": "dft"}, "notes": ["The cut leaves half of one plane on each side, and a face that ends in a whole plane can have very different values.", "The cut breaks 1.8 C–N (1.39 Å) and 1.8 O–N (1.25 Å) bonds per nm², for the two new faces together.", "The slab is bare and stoichiometric. A learned potential (PET-OMat) chose its cut and starting positions, from which r²SCAN+rVV10 relaxed it, with its middle held.", "The remaining notes are on the crystal's structure and ground state.", "r²SCAN+rVV10 puts Cu's and Ag's filled d levels too high, so such a compound's gap is typically 0.6 to 1.1 eV too narrow, and can close."], "caution": "Some of these results are doubtful; see the notes after them.", "structure": {"cell": {"a": 3.665, "b": 7.841, "c": 25.861, "beta": 94.69}, "sites": [["Ag", "2e", 0, 0.1222, 0.25], ["C", "4g", 0.0141, 0.4867, 0.0739], ["C", "4g", 0.0495, 0.4576, 0.5241], ["C", "4g", 0.1242, 0.3931, 0.6126], ["C", "4g", 0.2443, 0.2451, 0.5918], ["C", "4g", 0.3406, 0.0669, 0.1032], ["C", "4g", 0.4389, 0.1023, 0.8331], ["C", "4g", 0.4992, 0.1619, 0.3571], ["O", "2e", 0, 0.6731, 0.25], ["O", "4g", 0.1589, 0.4329, 0.2873], ["N", "2e", 0, 0.5133, 0.25], ["N", "4g", 0.3617, 0.0552, 0.3179], ["N", "4g", 0.3783, 0.1014, 0.6189], ["H", "4g", 0.0994, 0.3633, 0.4175], ["H", "4g", 0.106, 0.4137, 0.6537], ["H", "4g", 0.1974, 0.1, 0.0665], ["H", "4g", 0.365, 0.2169, 0.8114], ["H", "4g", 0.477, 0.2983, 0.3531], ["S", "4g", 0.23, 0.2527, 0.5248]], "relaxed_in": "r²SCAN+rVV10", "starting_structure": "a measured one from the Crystallography Open Database", "slab": {"atoms": 210, "thickness_A": 20.1, "surface_cell": {"a": 3.67, "b": 30.21, "gamma": 92.9}}}, "values": {"surface_energy_J_per_m2": null, "ionisation_energy_eV": null, "electron_affinity_eV": null}, "ground_state": {"method": "r²SCAN+rVV10", "program": "dft", "energy_above_hull_meV_per_atom": 380, "magnetic_order": "none"}, "notes_on_the_results": {"notes": ["More than 3.5 Å below the face, neighbouring atoms move 0.8 Å against each other as the slab relaxes, so it may no longer be a piece of this crystal. So its figures are unreliable, and none is given as a value.", "The remaining notes are on the crystal's structure and ground state.", "Its volume ends 6% smaller than in the measured structure from which it began. The calculation leaves out thermal and zero-point expansion."], "on_the_method": {"known_error": "None applies, since it gives no value."}}, "run_times": {"this_property": ["The learned potential PET-OMat, first guess at the structure, which DFT may not use (70 atoms): 21 s on 4 vCPUs (Intel Xeon).", "The learned potential PET-OMat, screening and relaxations of candidate slabs, 4 runs: from 12 s (at most 128 atoms) to 20 min (at most 200 atoms, 3 faces) on 16 vCPUs (AMD EPYC), summing to 39 min.", "r²SCAN+rVV10 single point, 8 runs: from 15 s (70 atoms, 8 k-points, cell with vacuum) to 4.0 min (210 atoms, 30 k-points, cell with vacuum) on 16 vCPUs, summing to 11 min.", "r²SCAN+rVV10 relaxation in a fixed cell, 5 runs (cell with vacuum): from 1.7 min (70 atoms, 15 k-points, 14 steps) to 8.7 min (210 atoms, 20 k-points, 18 steps) on 16 vCPUs, summing to 19 min.", "r²SCAN+rVV10 single point with band energies, 3 runs: from 8 s (70 atoms, 21 k-points, bands at 1 k-point) to 2.1 min (140 atoms, 18 k-points, bands at 35 k-points, cell with vacuum) on 16 vCPUs, summing to 2.5 min.", "HSE06 single point with band energies (70 atoms, 21 k-points, bands at 3 k-points): 34 s on 32 vCPUs (AMD EPYC).", "HSE06 single point (70 atoms, 8 k-points, cell with vacuum): 65 s on 16 vCPUs (AMD EPYC).", "Together these used 20 vCPU-hours.", "These runs were for 2 cuts of its faces together."]}}